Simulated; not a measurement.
{"formula": "Cu2SnSeS2", "space_group": "Cmc2_1", "property": "plasma frequency and Fermi velocity", "method": {"name": "r²SCAN", "program": "The DFT code and BoltzTraP2 26.3.1", "known_error": "In our tests on 28 metals, its plasma frequencies missed the measured ones by 13% in the median and were mostly too high, most of all in the magnets Fe and FeSn, at 1.7 and 2.6 times the measured."}, "notes": ["The remaining notes are on the crystal's structure and ground state.", "r²SCAN puts Cu's and Ag's filled d levels too high, so such a compound's gap is typically 0.6 to 1.1 eV too narrow, and can close."], "caution": "Some of these results are doubtful; see the notes after them.", "structure": {"cell": {"a": 11.632, "b": 6.73, "c": 6.45}, "sites": [["Cu", "8b", 0.1801, 0.1549, 0], ["Sn", "4a", 0, 0.31, 0.4666], ["Se", "4a", 0, 0.3097, 0.8744], ["S", "8b", 0.1775, 0.1558, 0.3555]], "relaxed_in": "r²SCAN", "starting_structure": "a calculated one from the Alexandria database"}, "values": {"plasma_frequency_eV": null, "rms_fermi_velocity_1e5_m_per_s": null, "resistivity_times_mean_free_path_1e-16_ohm_m2": null}, "ground_state": {"method": "r²SCAN", "program": "dft", "energy_above_hull_meV_per_atom": 31, "magnetic_order": "none"}, "notes_on_the_results": {"notes": ["BoltzTraP2 interpolated the bands from 6996 irreducible k-points. The sums over the Fermi surface are at 300 K, without spin–orbit coupling. The plasma frequency is Drude's, unscreened. All electrons are taken to have one mean free path λ, which isn't calculated. Correlations that make electrons heavier are left out. The figures below failed a check, so they are only a guide, and aren't given as values.", "The plasma frequency is 0.21 eV along c, 0.21 along b and 0.14 along a, with a root mean square of 0.19. The root-mean-square velocity is 3.27 × 10⁵ m/s.", "The resistivity times λ is 4300 × 10⁻¹⁶ Ω m² along b, 4800 along c and 10000 along a, with a harmonic mean of 5600. A product of over 999 isn't given as a value, since it is only rough, and the k-mesh's noise can make it far too low.", "With under 0.02 states per eV and atom at the Fermi level the sums are unsure, since the k-meshes may miss or misjudge such small pockets of carriers. The valence and conduction bands overlap by next to nothing, if at all, so the number of carriers depends strongly on the temperature.", "A plasma frequency under 0.2 eV may be mostly the k-mesh's noise."]}, "run_times": {"this_property": ["r²SCAN single point with band energies, 18 runs (12 atoms, 180 k-points): from 30 s (bands at 60 k-points) to 3.5 min (bands at 1,166 k-points) on 16 vCPUs, summing to 30 min.", "BoltzTraP2, band interpolation and Boltzmann transport, 5 runs (12 atoms, 5 bands): from 2 s (60 irreducible k-points) to 32 s (2,552 irreducible k-points) on 4 vCPUs (Intel Xeon), summing to 46 s.", "BoltzTraP2, band interpolation and Boltzmann transport (12 atoms, 5 bands, 6,996 irreducible k-points): 2.8 min on 32 vCPUs (AMD EPYC).", "Together these used 9.4 vCPU-hours."]}}